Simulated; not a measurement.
{"formula": "C12H8Br2N2O2Os", "space_group": "Pc", "property": "orbital make-up of the electronic states", "method": {"name": "r²SCAN+rVV10, with Löwdin's projections of the states", "program": "our DFT code", "known_error": "In our tests on 61 crystals, our DFT code and VASP agreed within 0.05 eV on a centre and 1 point on a share nine times in ten, but another choice of orbitals often changes a share by 10 to 60% of itself, and typically moves a centre by 0.1 eV, or by 0.3 for an early metal's d and 0.7 for a metal's p."}, "notes": ["Our DFT code projects the states on free atoms' orbitals, made orthogonal by Löwdin's method, and our own script averages over energy, so counts and shares are approximate.", "A shell's centre is the mean energy of the middle 80% of its filled states, over all its element's atoms, and its marks are the means around their 10% and 90% points. Its count includes its share of the bonds, so a formally empty shell has one too.", "What a shell has below the lowest energy that is counted, as in the 2s bands of N, O and F, is left out, so its count can be short.", "Energies are from the valence-band top, and states are counted down to −12 eV. A shell may have gaps between its marks, so its centre is a mean and needn't be a level. Weight in a distant band can pull a mark far out, and the centre too.", "The shares of the highest filled and the lowest empty state are means over any states that are degenerate with them. Those within 0.3 eV can differ, since a flatter band nearby can outweigh that state.", "The rest of the states lies in shells that aren't named, such as most elements' outer s, or in no orbital, as between the atoms. Most metals' empty p shells aren't projected on, so their neighbours' counts and shares take in part of that weight.", "These states are calculated without spin–orbit coupling, which would split Br 4p and Os 5d.", "The remaining notes are on the crystal's structure and ground state.", "In a crystal of molecules, the gap in r²SCAN+rVV10 was typically 35 to 45% narrower than by G₀W₀ in our tests."], "values": {"filled_shells": {"N 2p": {"electrons_per_atom": 3.4, "centre_eV": -5.57, "lower_mark_eV": -9.8, "upper_mark_eV": -2.6}, "H 1s": {"electrons_per_atom": 0.7, "centre_eV": -6.33, "lower_mark_eV": -9.8, "upper_mark_eV": -3.8}, "Os 5d": {"electrons_per_atom": 6.5, "centre_eV": -2.89, "lower_mark_eV": -7.9, "upper_mark_eV": -0.2}, "C 2p": {"electrons_per_atom": 2.5, "centre_eV": -5.56, "lower_mark_eV": -9.2, "upper_mark_eV": -2.2}, "O 2p": {"electrons_per_atom": 4.4, "centre_eV": -6.39, "lower_mark_eV": -8.9, "upper_mark_eV": -3.1}, "Br 4p": {"electrons_per_atom": 5.5, "centre_eV": -1.68, "lower_mark_eV": -3.7, "upper_mark_eV": -0.2}}, "shares_within_0.3_eV_of_the_valence_band_top_percent": {"Br 4p": 54, "Os 5d": 34, "C 2p": 6, "O 2p": 4, "the rest": 1}, "shares_within_0.3_eV_of_the_conduction_band_bottom_percent": {"C 2p": 70, "N 2p": 23, "Br 4p": 2, "O 2p": 2, "the rest": 3}, "shares_of_the_highest_filled_state_percent": {"Br 4p": 57, "Os 5d": 31, "C 2p": 7, "O 2p": 3, "the rest": 1}, "shares_of_the_lowest_empty_state_percent": {"C 2p": 66, "N 2p": 26, "O 2p": 2, "Br 4p": 2, "the rest": 3}}, "structure": {"cell": {"a": 8.197, "b": 6.894, "c": 13.334, "beta": 114}, "sites": [["N", "2a", 0, 0.0614, 0], ["N", "2a", 0.0081, 0.393, 0.9028], ["H", "2a", 0.1368, 0.1661, 0.6007], ["H", "2a", 0.1561, 0.3885, 0.3731], ["H", "2a", 0.5529, 0.1111, 0.8753], ["H", "2a", 0.5591, 0.3701, 0.8044], ["H", "2a", 0.5657, 0.1946, 0.472], ["H", "2a", 0.587, 0.3217, 0.2225], ["H", "2a", 0.8672, 0.3378, 0.5893], ["H", "2a", 0.8958, 0.1983, 0.2548], ["Os", "2a", 0.2275, 0.2203, 0.007], ["C", "2a", 0.0062, 0.1066, 0.5521], ["C", "2a", 0.0227, 0.4394, 0.3563], ["C", "2a", 0.3963, 0.0467, 0.0987], ["C", "2a", 0.4105, 0.3749, 1.0029], ["C", "2a", 0.6813, 0.0496, 0.9265], ["C", "2a", 0.6903, 0.4248, 0.8187], ["C", "2a", 0.6884, 0.1232, 0.4811], ["C", "2a", 0.7065, 0.4015, 0.2716], ["C", "2a", 0.839, 0.1403, 0.9376], ["C", "2a", 0.8433, 0.3238, 0.8841], ["C", "2a", 0.8535, 0.2025, 0.5454], ["C", "2a", 0.875, 0.333, 0.2896], ["O", "2a", 0.4982, 0.0635, 0.6554], ["O", "2a", 0.5242, 0.4701, 0.9998], ["Br", "2a", 0.1995, 0.0412, 0.834], ["Br", "2a", 0.2081, 0.587, 0.6649]], "relaxed_in": "r²SCAN+rVV10", "starting_structure": "a measured one from the Crystallography Open Database"}, "ground_state": {"method": "r²SCAN+rVV10", "program": "our DFT code", "energy_above_hull_meV_per_atom": 210, "magnetic_order": "none"}, "run_times": {"this_property": ["Our DFT code, r²SCAN+rVV10 single point with density of states (54 atoms, 48 k-points, 280-point k-mesh for the density of states): 7.2 min on 16 vCPUs (Intel Xeon)."]}}